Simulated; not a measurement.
{"material": "amorphous Si₀.₈Ga₀.₂O₁.₆₃N₀.₁₈ on GaSb", "family": "amorphous insulators on silicon, germanium and other cubic channels", "design": {"channel": "GaSb", "host": "Si", "guest": "Ga", "share": 0.2, "nitrogen": 0.1}, "what": "one periodic stack of amorphous Si₀.₈Ga₀.₂O₁.₆₃N₀.₁₈ and GaSb(001), with two interfaces", "formula": "Ga61N13O116Sb40Si52", "method": "A stack is periodic, with two abrupt interfaces on GaSb(001), and has no native oxide, interlayer, hydrogen or fixed charge. Both of the channel's faces end in Ga. The insulator has just enough extra anions to take the electrons of the faces' cut bonds. The insulator was melted and quenched between the faces by the learned potential PET-MAD, with every mass set to 25 u, under restraints that keep the channel whole, its back bonds free of anions, the anions apart and the film unpolarised. Then r²SCAN relaxed it for up to about eight steps at one k-point, with the channel's inner planes held, and lined up the two sides by the potentials at their atoms. The insulator's edges are medians over 6 cells of the glass alone, which PET-MAD quenched and r²SCAN relaxed. They are from PBE0 with 1/ε∞ of exact exchange, in one snapshot of PET-MAD's zero-point and 300 K vibrations. The channel's edges are HSE06's at r²SCAN's lattice, with the valence edge raised as spin–orbit coupling raises r²SCAN's. The code is our DFT code, but for the channel's lattice and spin–orbit shift and the glass's ε∞, which are VASP's.", "check_against_measurements": {"summary": "This method failed its check, against internal photoemission from one group on 12 channels and photoemission from seven groups on silicon. Between channels, a change in the insulator's conduction edge over the channel's valence edge was 0.68 eV off (root mean square), where 0.5 was allowed and predicting no change gives 0.70. A change of insulator was 0.69 eV off for electrons, against 0.64, and 0.87 for holes, against 0.92. Without silica, both were about twice as far off as predicting no change. Against internal photoemission, the conduction edges of insulators other than silica lay 0.5 eV too low on silicon, on average, and 0.5 eV too high on germanium. Barriers for holes were 0.7 eV too high on average, and Al₂O₃'s and HfO₂'s on silicon 0.9 to 2.3 eV too high. Nine of the alloy channels weren't compared, SiGe among them. The channel's gap, which the barrier for electrons subtracts, is unchecked, as are the density, the permittivity and the bonds.", "properties": {}}, "caveats": ["The potential feels no long-range field, and it sets where the ions near the interface end up, and so the interface's dipole. Melting eight pairs again in r²SCAN moved their mean barriers by up to 0.7 eV, and the standard errors leave that out.", "A stack has a gap if r²SCAN gives it over 0.3 eV at its one k-point. The others are averaged in, and the mean is unsound if they are the majority.", "By our own rule, a cell is partly crystallised if its cations' strongest Bragg peak is over half a perfect crystal's. Glassy ones have 0.15 to 0.4 of it, and some lie between.", "The hybrid's gaps of these glasses can miss those of real films by about 2 eV either way. Silica's is 9.9 eV against a measured 8.9 (Afanas'ev and Stesmans, 2000)."], "this_stack": {"electron_barrier_ev": 2.017, "hole_barrier_ev": 5.21, "r2scan_gap_at_one_k_point_ev": 0.793}, "mean_of_all_stacks": {"electron_barrier_ev": 3.12, "hole_barrier_ev": 4.104, "percent_with_a_gap": 50.0}, "partly_crystallised": false, "strongest_bragg_peak_of_the_cations": 0.16, "mean_atom_of_the_channel_faces": {"bonds_to_insulator_anions": 1.75, "bonds_to_insulator_cations": 0.125, "bonds_along_the_face": 0.0, "share_with_under_four_bonds": 0.312}, "largest_force_left_ev_angstrom": 0.076, "quench_ps": 13.8, "structure_from_learned_potential": {"lattice_angstrom": [[12.272, 0.0, 0.0], [0.0, 12.272, 0.0], [0.0, 0.0, 36.187]], "sites_fractional": [["Ga", 0.0046, 0.0169, 0.4231], ["Ga", 0.3351, 0.2563, 0.4339], ["Ga", 0.0553, 0.5276, 0.4185], ["Ga", 0.1991, 0.7664, 0.4379], ["Ga", 0.5215, 0.03, 0.4246], ["Ga", 0.7476, 0.1965, 0.4221], ["Ga", 0.4683, 0.476, 0.4113], ["Ga", 0.7374, 0.7647, 0.4271], ["Sb", 0.1438, 0.3538, 0.3886], ["Sb", 0.3857, 0.1291, 0.3786], ["Sb", 0.119, 0.8789, 0.382], ["Sb", 0.3589, 0.6433, 0.3866], ["Sb", 0.6399, 0.3711, 0.3845], ["Sb", 0.8737, 0.1111, 0.3733], ["Sb", 0.6152, 0.8759, 0.3813], ["Sb", 0.8812, 0.6335, 0.3874], ["Ga", 0.0031, 0.2553, 0.3408], ["Ga", 0.2519, 0.0027, 0.3398], ["Ga", 0.998, 0.7494, 0.3394], ["Ga", 0.2465, 0.4992, 0.3432], ["Ga", 0.5092, 0.2588, 0.3388], ["Ga", 0.7403, 0.9902, 0.337], ["Ga", 0.4933, 0.7467, 0.3405], ["Ga", 0.7557, 0.5032, 0.3418], ["Sb", 0.125, 0.125, 0.2967], ["Sb", 0.375, 0.375, 0.2967], ["Sb", 0.125, 0.625, 0.2967], ["Sb", 0.375, 0.875, 0.2967], ["Sb", 0.625, 0.125, 0.2967], ["Sb", 0.875, 0.375, 0.2967], ["Sb", 0.625, 0.625, 0.2967], ["Sb", 0.875, 0.875, 0.2967], ["Ga", 0.0, 0.0, 0.2543], ["Ga", 0.25, 0.25, 0.2543], ["Ga", 0.0, 0.5, 0.2543], ["Ga", 0.25, 0.75, 0.2543], ["Ga", 0.5, 0.0, 0.2543], ["Ga", 0.75, 0.25, 0.2543], ["Ga", 0.5, 0.5, 0.2543], ["Ga", 0.75, 0.75, 0.2543], ["Sb", 0.125, 0.375, 0.212], ["Sb", 0.375, 0.125, 0.212], ["Sb", 0.125, 0.875, 0.212], ["Sb", 0.375, 0.625, 0.212], ["Sb", 0.625, 0.375, 0.212], ["Sb", 0.875, 0.125, 0.212], ["Sb", 0.625, 0.875, 0.212], ["Sb", 0.875, 0.625, 0.212], ["Ga", 0.0, 0.25, 0.1696], ["Ga", 0.25, 0.0, 0.1696], ["Ga", 0.0, 0.75, 0.1696], ["Ga", 0.25, 0.5, 0.1696], ["Ga", 0.5, 0.25, 0.1696], ["Ga", 0.75, 0.0, 0.1696], ["Ga", 0.5, 0.75, 0.1696], ["Ga", 0.75, 0.5, 0.1696], ["Sb", 0.125, 0.125, 0.1272], ["Sb", 0.375, 0.375, 0.1272], ["Sb", 0.125, 0.625, 0.1272], ["Sb", 0.375, 0.875, 0.1272], ["Sb", 0.625, 0.125, 0.1272], ["Sb", 0.875, 0.375, 0.1272], ["Sb", 0.625, 0.625, 0.1272], ["Sb", 0.875, 0.875, 0.1272], ["Ga", 0.0049, 0.9965, 0.0837], ["Ga", 0.2511, 0.2449, 0.0865], ["Ga", 0.9993, 0.4956, 0.0842], ["Ga", 0.2529, 0.7464, 0.0854], ["Ga", 0.5006, 0.003, 0.0862], ["Ga", 0.757, 0.2459, 0.0813], ["Ga", 0.51, 0.4961, 0.0852], ["Ga", 0.7472, 0.7482, 0.0845], ["Sb", 0.1233, 0.36, 0.0441], ["Sb", 0.37, 0.1195, 0.044], ["Sb", 0.1263, 0.8654, 0.0429], ["Sb", 0.403, 0.6428, 0.048], ["Sb", 0.6233, 0.3711, 0.037], ["Sb", 0.8863, 0.1173, 0.038], ["Sb", 0.6272, 0.884, 0.0451], ["Sb", 0.8749, 0.6234, 0.0414], ["Ga", 0.0465, 0.2053, 0.9955], ["Ga", 0.2634, 0.9774, 0.0001], ["Ga", 0.98, 0.7647, 0.9992], ["Ga", 0.2754, 0.4954, 0.0237], ["Ga", 0.466, 0.2606, 0.0004], ["Ga", 0.7739, 0.9657, 0.9992], ["Ga", 0.475, 0.81, 0.0003], ["Ga", 0.7514, 0.5059, 0.9968], ["O", 0.4579, 0.4259, 0.6868], ["O", 0.184, 0.7113, 0.5922], ["O", 0.978, 0.2189, 0.8713], ["O", 0.7624, 0.7364, 0.8379], ["O", 0.3921, 0.6077, 0.5661], ["Si", 0.4161, 0.324, 0.7134], ["Si", 0.4435, 0.2673, 0.921], ["O", 0.8544, 0.2156, 0.4575], ["O", 0.7732, 0.5116, 0.947], ["Si", 0.9466, 0.5876, 0.6042], ["O", 0.3869, 0.5377, 0.8014], ["O", 0.3409, 0.057, 0.5325], ["O", 0.0117, 0.2497, 0.5027], ["O", 0.8435, 0.5257, 0.5848], ["Si", 0.26, 0.0121, 0.6268], ["Si", 0.9618, 0.5432, 0.849], ["O", 0.4902, 0.2357, 0.8797], ["O", 0.4007, 0.3775, 0.7542], ["O", 0.1004, 0.3678, 0.8919], ["N", 0.1855, 0.0646, 0.6639], ["O", 0.2414, 0.2531, 0.5455], ["O", 0.7318, 0.1884, 0.7067], ["Si", 0.2175, 0.7626, 0.6333], ["O", 0.7887, 0.6223, 0.5186], ["Si", 0.0285, 0.7936, 0.6947], ["O", 0.6965, 0.192, 0.9161], ["O", 0.5827, 0.9245, 0.6656], ["O", 0.9503, 0.6469, 0.8233], ["Ga", 0.6458, 0.2607, 0.8762], ["O", 0.0999, 0.1399, 0.7354], ["O", 0.736, 0.0361, 0.499], ["O", 0.531, 0.1043, 0.5112], ["O", 0.6493, 0.6673, 0.4504], ["Si", 0.2061, 0.572, 0.4951], ["O", 0.5579, 0.5892, 0.9168], ["Ga", 0.3175, 0.1196, 0.6866], ["O", 0.7028, 0.9218, 0.8644], ["Ga", 0.1455, 0.0047, 0.7091], ["Si", 0.57, 0.488, 0.7016], ["O", 0.9701, 0.0974, 0.6381], ["Si", 0.6957, 0.6869, 0.6852], ["Si", 0.2299, 0.1167, 0.547], ["O", 0.8738, 0.8011, 0.5907], ["O", 0.8363, 0.7145, 0.7682], ["Ga", 0.6601, 0.6178, 0.4957], ["Ga", 0.0875, 0.9421, 0.5049], ["Si", 0.1017, 0.0856, 0.9358], ["N", 0.1912, 0.5137, 0.9346], ["Si", 0.4189, 0.5454, 0.5275], ["Si", 0.6131, 0.1109, 0.9392], ["Si", 0.0025, 0.1105, 0.7652], ["O", 0.9199, 0.6693, 0.6368], ["O", 0.0751, 0.8865, 0.7225], ["O", 0.8881, 0.3555, 0.9167], ["Si", 0.6595, 0.1835, 0.608], ["O", 0.6167, 0.2345, 0.6476], ["Si", 0.7226, 0.3032, 0.5411], ["O", 0.3667, 0.9103, 0.7841], ["O", 0.5164, 0.2343, 0.7107], ["O", 0.4841, 0.4753, 0.8602], ["N", 0.3041, 0.6599, 0.6463], ["O", 0.2715, 0.8809, 0.6249], ["O", 0.6499, 0.2753, 0.577], ["Ga", 0.9209, 0.8826, 0.9338], ["O", 0.4903, 0.3939, 0.9273], ["Si", 0.7521, 0.8056, 0.8762], ["N", 0.365, 0.8889, 0.9739], ["O", 0.3021, 0.0095, 0.7238], ["N", 0.0407, 0.2106, 0.9431], ["N", 0.1052, 0.3828, 0.7559], ["O", 0.5394, 0.5306, 0.7435], ["O", 0.0529, 0.0098, 0.7885], ["O", 0.7187, 0.4334, 0.5353], ["Si", 0.0063, 0.4418, 0.775], ["O", 0.9145, 0.0432, 0.8408], ["Si", 0.6127, 0.9039, 0.7082], ["O", 0.8926, 0.0842, 0.7422], ["Si", 0.803, 0.4533, 0.9089], ["Si", 0.4093, 0.0838, 0.4945], ["N", 0.5029, 0.1909, 0.9544], ["O", 0.1854, 0.5966, 0.0016], ["O", 0.4461, 0.7766, 0.9135], ["O", 0.9271, 0.4494, 0.5212], ["O", 0.1841, 0.0827, 0.9006], ["O", 0.0012, 0.6866, 0.72], ["O", 0.7143, 0.9774, 0.7227], ["O", 0.3548, 0.3869, 0.9927], ["O", 0.133, 0.0742, 0.5215], ["Si", 0.9584, 0.3254, 0.5339], ["N", 0.208, 0.0873, 0.593], ["O", 0.2914, 0.0115, 0.8433], ["O", 0.6606, 0.3904, 0.6998], ["O", 0.3376, 0.587, 0.494], ["O", 0.1491, 0.6023, 0.4547], ["O", 0.5767, 0.0851, 0.5972], ["Si", 0.3337, 0.8204, 0.9335], ["Si", 0.3813, 0.909, 0.7394], ["O", 0.7942, 0.2258, 0.8346], ["N", 0.2994, 0.2572, 0.7045], ["N", 0.8699, 0.8593, 0.9804], ["Si", 0.6854, 0.1794, 0.8131], ["O", 0.922, 0.8347, 0.6743], ["O", 0.5618, 0.0252, 0.9081], ["O", 0.8447, 0.873, 0.5229], ["O", 0.4353, 0.1121, 0.8027], ["O", 0.805, 0.8736, 0.4521], ["O", 0.0052, 0.6372, 0.5675], ["O", 0.8724, 0.8199, 0.8928], ["O", 0.6037, 0.2831, 0.8212], ["O", 0.6799, 0.2455, 0.5045], ["Si", 0.4136, 0.5104, 0.7585], ["N", 0.0502, 0.8492, 0.5464], ["O", 0.6759, 0.4144, 0.891], ["O", 0.5081, 0.9405, 0.7327], ["O", 0.3477, 0.8007, 0.7175], ["Si", 0.368, 0.4623, 0.8378], ["O", 0.9326, 0.8518, 0.8134], ["O", 0.1613, 0.0777, 0.9771], ["O", 0.0435, 0.3355, 0.5681], ["O", 0.9196, 0.5187, 0.7548], ["Si", 0.0032, 0.9538, 0.8258], ["Ga", 0.1013, 0.1511, 0.6268], ["O", 0.049, 0.6979, 0.9585], ["Si", 0.2088, 0.9753, 0.8755], ["O", 0.0991, 0.9291, 0.8551], ["Si", 0.258, 0.381, 0.5422], ["Si", 0.8302, 0.9502, 0.4871], ["Si", 0.5583, 0.7183, 0.927], ["O", 0.9844, 0.4426, 0.8193], ["O", 0.3828, 0.4181, 0.5363], ["Ga", 0.4517, 0.2372, 0.8271], ["Si", 0.8235, 0.5135, 0.5405], ["O", 0.3492, 0.1912, 0.4777], ["O", 0.3846, 0.0521, 0.6446], ["O", 0.1253, 0.7721, 0.6644], ["Si", 0.7631, 0.0922, 0.7349], ["N", 0.9554, 0.017, 0.4771], ["O", 0.6343, 0.1013, 0.8446], ["Si", 0.1586, 0.4864, 0.8899], ["O", 0.8484, 0.2692, 0.5495], ["O", 0.5678, 0.7302, 0.9708], ["O", 0.1219, 0.2987, 0.6338], ["O", 0.7325, 0.7476, 0.6485], ["Si", 0.594, 0.9915, 0.8665], ["Ga", 0.2933, 0.5838, 0.6009], ["O", 0.2649, 0.8877, 0.9027], ["O", 0.4262, 0.9925, 0.4623], ["Si", 0.6345, 0.2629, 0.6905], ["O", 0.0616, 0.1529, 0.4381], ["O", 0.641, 0.7764, 0.7133], ["O", 0.5411, 0.5617, 0.5154], ["O", 0.9725, 0.2036, 0.7961], ["O", 0.2602, 0.7154, 0.9437], ["O", 0.7807, 0.1412, 0.6132], ["O", 0.1714, 0.8596, 0.4739], ["Si", 0.6432, 0.1265, 0.4893], ["Si", 0.918, 0.1736, 0.8362], ["Si", 0.9702, 0.1659, 0.4706], ["O", 0.4932, 0.9418, 0.8435], ["Si", 0.0028, 0.2912, 0.9075], ["O", 0.2202, 0.4424, 0.5851], ["Si", 0.8884, 0.6373, 0.7363], ["O", 0.8111, 0.939, 0.6344], ["Si", 0.1667, 0.6347, 0.9596], ["Ga", 0.2813, 0.4032, 0.9495], ["O", 0.6661, 0.758, 0.9054], ["Si", 0.5495, 0.4743, 0.8984], ["O", 0.3785, 0.3955, 0.4387], ["Si", 0.3969, 0.9934, 0.8176], ["O", 0.3302, 0.5737, 0.7319], ["O", 0.0658, 0.5676, 0.8747], ["Si", 0.8694, 0.043, 0.616], ["O", 0.1644, 0.6646, 0.5231], ["Si", 0.9191, 0.8825, 0.5597], ["Si", 0.0961, 0.7236, 0.5553], ["O", 0.6025, 0.5929, 0.6773], ["O", 0.3135, 0.2835, 0.9228], ["O", 0.793, 0.6217, 0.7064], ["O", 0.7062, 0.1285, 0.7742], ["Si", 0.0985, 0.391, 0.6038], ["N", 0.6249, 0.1304, 0.4428], ["O", 0.8549, 0.5223, 0.875], ["O", 0.1838, 0.4488, 0.5118], ["O", 0.9141, 0.0076, 0.5749], ["Ga", 0.5251, 0.0128, 0.6342], ["Si", 0.8512, 0.8017, 0.6361], ["O", 0.2648, 0.4972, 0.8632], ["Ga", 0.3384, 0.6694, 0.6955], ["O", 0.6807, 0.0454, 0.9695], ["Si", 0.8667, 0.7399, 0.8104], ["Ga", 0.1725, 0.2829, 0.7302], ["O", 0.3491, 0.3371, 0.8272], ["O", 0.0341, 0.4947, 0.6198], ["O", 0.02, 0.9864, 0.9288]]}, "structure_after_r2scan": {"lattice_angstrom": [[12.272, 0.0, 0.0], [0.0, 12.272, 0.0], [0.0, 0.0, 36.187]], "sites_fractional": [["Ga", 0.0033, 0.0228, 0.4195], ["Ga", 0.3432, 0.2515, 0.4336], ["Ga", 0.0544, 0.5187, 0.4178], ["Ga", 0.222, 0.7882, 0.4333], ["Ga", 0.5222, 0.0227, 0.4236], ["Ga", 0.7433, 0.1993, 0.4211], ["Ga", 0.4679, 0.477, 0.4123], ["Ga", 0.7439, 0.7626, 0.4255], ["Sb", 0.1435, 0.3494, 0.3874], ["Sb", 0.3904, 0.1265, 0.3781], ["Sb", 0.1196, 0.8863, 0.38], ["Sb", 0.359, 0.6447, 0.3874], ["Sb", 0.6395, 0.3744, 0.3854], ["Sb", 0.8689, 0.1141, 0.3721], ["Sb", 0.6169, 0.8713, 0.3812], ["Sb", 0.8854, 0.6314, 0.3876], ["Ga", 0.0029, 0.2556, 0.34], ["Ga", 0.2542, 0.0059, 0.3387], ["Ga", 0.9988, 0.7493, 0.3392], ["Ga", 0.2427, 0.4982, 0.343], ["Ga", 0.5109, 0.2602, 0.3388], ["Ga", 0.7385, 0.9879, 0.3366], ["Ga", 0.4936, 0.7469, 0.34], ["Ga", 0.7568, 0.5045, 0.3416], ["Sb", 0.125, 0.125, 0.2967], ["Sb", 0.375, 0.375, 0.2967], ["Sb", 0.125, 0.625, 0.2967], ["Sb", 0.375, 0.875, 0.2967], ["Sb", 0.625, 0.125, 0.2967], ["Sb", 0.875, 0.375, 0.2967], ["Sb", 0.625, 0.625, 0.2967], ["Sb", 0.875, 0.875, 0.2967], ["Ga", 0.0, 0.0, 0.2543], ["Ga", 0.25, 0.25, 0.2543], ["Ga", 0.0, 0.5, 0.2543], ["Ga", 0.25, 0.75, 0.2543], ["Ga", 0.5, 0.0, 0.2543], ["Ga", 0.75, 0.25, 0.2543], ["Ga", 0.5, 0.5, 0.2543], ["Ga", 0.75, 0.75, 0.2543], ["Sb", 0.125, 0.375, 0.212], ["Sb", 0.375, 0.125, 0.212], ["Sb", 0.125, 0.875, 0.212], ["Sb", 0.375, 0.625, 0.212], ["Sb", 0.625, 0.375, 0.212], ["Sb", 0.875, 0.125, 0.212], ["Sb", 0.625, 0.875, 0.212], ["Sb", 0.875, 0.625, 0.212], ["Ga", 0.0, 0.25, 0.1696], ["Ga", 0.25, 0.0, 0.1696], ["Ga", 0.0, 0.75, 0.1696], ["Ga", 0.25, 0.5, 0.1696], ["Ga", 0.5, 0.25, 0.1696], ["Ga", 0.75, 0.0, 0.1696], ["Ga", 0.5, 0.75, 0.1696], ["Ga", 0.75, 0.5, 0.1696], ["Sb", 0.125, 0.125, 0.1272], ["Sb", 0.375, 0.375, 0.1272], ["Sb", 0.125, 0.625, 0.1272], ["Sb", 0.375, 0.875, 0.1272], ["Sb", 0.625, 0.125, 0.1272], ["Sb", 0.875, 0.375, 0.1272], ["Sb", 0.625, 0.625, 0.1272], ["Sb", 0.875, 0.875, 0.1272], ["Ga", 0.0049, 0.9968, 0.0835], ["Ga", 0.2514, 0.243, 0.0861], ["Ga", 0.9982, 0.4951, 0.0837], ["Ga", 0.2528, 0.746, 0.085], ["Ga", 0.5008, 0.0032, 0.0857], ["Ga", 0.7569, 0.2465, 0.081], ["Ga", 0.5102, 0.4974, 0.0847], ["Ga", 0.7459, 0.7478, 0.084], ["Sb", 0.1222, 0.358, 0.0431], ["Sb", 0.3677, 0.1164, 0.0423], ["Sb", 0.1237, 0.8632, 0.0418], ["Sb", 0.4018, 0.6426, 0.0461], ["Sb", 0.621, 0.3704, 0.0353], ["Sb", 0.8847, 0.1156, 0.0367], ["Sb", 0.624, 0.8819, 0.0435], ["Sb", 0.874, 0.6231, 0.0397], ["Ga", 0.0439, 0.2049, 0.9943], ["Ga", 0.2591, 0.9747, 0.9987], ["Ga", 0.9772, 0.7642, 0.9975], ["Ga", 0.2733, 0.4942, 0.0228], ["Ga", 0.4619, 0.261, 0.9994], ["Ga", 0.7717, 0.965, 0.9981], ["Ga", 0.4712, 0.8079, 0.9982], ["Ga", 0.7486, 0.5058, 0.9952], ["O", 0.4522, 0.4267, 0.6848], ["O", 0.1803, 0.7113, 0.5897], ["O", 0.9722, 0.211, 0.8698], ["O", 0.7591, 0.7407, 0.8338], ["O", 0.3834, 0.61, 0.5648], ["Si", 0.4113, 0.3242, 0.7113], ["Si", 0.4361, 0.2654, 0.9201], ["O", 0.8529, 0.2158, 0.4562], ["O", 0.7701, 0.5099, 0.9449], ["Si", 0.9431, 0.5862, 0.6021], ["O", 0.3814, 0.5367, 0.7999], ["O", 0.3427, 0.0542, 0.5319], ["O", 0.0117, 0.2516, 0.5007], ["O", 0.8411, 0.5216, 0.5831], ["Si", 0.2575, 0.0112, 0.6248], ["Si", 0.9552, 0.5412, 0.8463], ["O", 0.4819, 0.2335, 0.8782], ["O", 0.3973, 0.3773, 0.7521], ["O", 0.0929, 0.3649, 0.8873], ["N", 0.1834, 0.0637, 0.6617], ["O", 0.2424, 0.251, 0.5449], ["O", 0.7288, 0.194, 0.7072], ["Si", 0.2122, 0.7636, 0.6306], ["O", 0.7856, 0.6244, 0.5185], ["Si", 0.0203, 0.7963, 0.6908], ["O", 0.6899, 0.1921, 0.9149], ["O", 0.5714, 0.9214, 0.6635], ["O", 0.9436, 0.6438, 0.8201], ["Ga", 0.636, 0.2599, 0.8756], ["O", 0.0924, 0.1398, 0.7321], ["O", 0.7444, 0.0411, 0.4982], ["O", 0.5362, 0.0863, 0.5104], ["O", 0.6509, 0.6736, 0.4507], ["Si", 0.2009, 0.5649, 0.493], ["O", 0.5489, 0.5874, 0.9161], ["Ga", 0.3141, 0.1187, 0.6847], ["O", 0.6988, 0.9216, 0.8628], ["Ga", 0.1402, 0.0048, 0.7066], ["Si", 0.5629, 0.4904, 0.6999], ["O", 0.9686, 0.0885, 0.6356], ["Si", 0.6903, 0.6871, 0.6823], ["Si", 0.231, 0.115, 0.5451], ["O", 0.8695, 0.801, 0.5874], ["O", 0.8346, 0.7162, 0.7646], ["Ga", 0.6566, 0.6219, 0.4956], ["Ga", 0.0894, 0.9422, 0.5019], ["Si", 0.0948, 0.0854, 0.9341], ["N", 0.1791, 0.5084, 0.9328], ["Si", 0.4136, 0.5471, 0.5265], ["Si", 0.6076, 0.1103, 0.9384], ["Si", 0.998, 0.1098, 0.7632], ["O", 0.9138, 0.6696, 0.634], ["O", 0.0666, 0.888, 0.7191], ["O", 0.8827, 0.3534, 0.913], ["Si", 0.6607, 0.1871, 0.6066], ["O", 0.6204, 0.2375, 0.6464], ["Si", 0.7178, 0.3039, 0.5384], ["O", 0.361, 0.9106, 0.7828], ["O", 0.5121, 0.235, 0.7078], ["O", 0.4784, 0.4733, 0.8589], ["N", 0.2943, 0.6592, 0.6451], ["O", 0.2711, 0.8801, 0.6228], ["O", 0.6496, 0.2792, 0.5757], ["Ga", 0.9158, 0.8817, 0.9317], ["O", 0.4878, 0.3897, 0.9257], ["Si", 0.748, 0.8044, 0.8733], ["N", 0.3583, 0.8842, 0.9716], ["O", 0.2971, 0.0085, 0.7218], ["N", 0.039, 0.213, 0.9412], ["N", 0.0971, 0.3808, 0.7518], ["O", 0.5315, 0.5339, 0.7415], ["O", 0.0521, 0.0091, 0.7854], ["O", 0.7151, 0.434, 0.532], ["Si", 0.0013, 0.4423, 0.772], ["O", 0.9084, 0.0408, 0.8358], ["Si", 0.6063, 0.9038, 0.7059], ["O", 0.8852, 0.0827, 0.7417], ["Si", 0.7978, 0.4519, 0.9066], ["Si", 0.4129, 0.0767, 0.4939], ["N", 0.4961, 0.1883, 0.953], ["O", 0.1849, 0.5949, 0.9993], ["O", 0.4422, 0.7772, 0.9105], ["O", 0.9238, 0.4503, 0.519], ["O", 0.1798, 0.0797, 0.8995], ["O", 0.9963, 0.6872, 0.7155], ["O", 0.7064, 0.9814, 0.7187], ["O", 0.3487, 0.3825, 0.9907], ["O", 0.1364, 0.0739, 0.5185], ["Si", 0.9551, 0.326, 0.5315], ["N", 0.2049, 0.085, 0.5908], ["O", 0.2882, 0.0083, 0.8427], ["O", 0.6547, 0.3938, 0.6989], ["O", 0.3327, 0.5827, 0.4924], ["O", 0.1426, 0.5821, 0.4534], ["O", 0.5772, 0.0891, 0.596], ["Si", 0.3287, 0.8156, 0.9314], ["Si", 0.3751, 0.908, 0.7381], ["O", 0.7919, 0.2255, 0.8306], ["N", 0.295, 0.2571, 0.7021], ["N", 0.8668, 0.8581, 0.9783], ["Si", 0.6801, 0.1785, 0.8119], ["O", 0.9123, 0.8358, 0.671], ["O", 0.5575, 0.0241, 0.9069], ["O", 0.8457, 0.8709, 0.5191], ["O", 0.4279, 0.112, 0.8014], ["O", 0.803, 0.8815, 0.4485], ["O", 0.0013, 0.6371, 0.5656], ["O", 0.8676, 0.8175, 0.8905], ["O", 0.5973, 0.2814, 0.8197], ["O", 0.6694, 0.2448, 0.503], ["Si", 0.407, 0.5103, 0.7571], ["N", 0.0488, 0.848, 0.5433], ["O", 0.6699, 0.4141, 0.8888], ["O", 0.5022, 0.9371, 0.731], ["O", 0.3393, 0.7997, 0.7165], ["Si", 0.3625, 0.4612, 0.8366], ["O", 0.9353, 0.8488, 0.8096], ["O", 0.1528, 0.0734, 0.9753], ["O", 0.0372, 0.3348, 0.5666], ["O", 0.9166, 0.5198, 0.7511], ["Si", 0.001, 0.9531, 0.8227], ["Ga", 0.0975, 0.1486, 0.6244], ["O", 0.049, 0.7008, 0.9564], ["Si", 0.2038, 0.9727, 0.8745], ["O", 0.0948, 0.9301, 0.8526], ["Si", 0.2577, 0.3789, 0.5415], ["Si", 0.8333, 0.9526, 0.4842], ["Si", 0.5536, 0.7178, 0.9242], ["O", 0.9777, 0.4416, 0.8161], ["O", 0.3818, 0.4188, 0.5362], ["Ga", 0.4454, 0.2361, 0.8264], ["Si", 0.8202, 0.5132, 0.5387], ["O", 0.3618, 0.1897, 0.4779], ["O", 0.3821, 0.0536, 0.6423], ["O", 0.1164, 0.7799, 0.66], ["Si", 0.7558, 0.0928, 0.7341], ["N", 0.959, 0.0177, 0.4746], ["O", 0.6316, 0.1025, 0.8443], ["Si", 0.1514, 0.4836, 0.8878], ["O", 0.8438, 0.2688, 0.5456], ["O", 0.5675, 0.7356, 0.9675], ["O", 0.1151, 0.296, 0.632], ["O", 0.7254, 0.7456, 0.6449], ["Si", 0.5903, 0.9913, 0.8655], ["Ga", 0.2864, 0.5822, 0.5996], ["O", 0.2553, 0.8814, 0.9011], ["O", 0.4227, 0.9867, 0.4609], ["Si", 0.632, 0.2659, 0.6895], ["O", 0.0603, 0.1581, 0.4357], ["O", 0.6386, 0.7773, 0.7106], ["O", 0.536, 0.5684, 0.5151], ["O", 0.9724, 0.2036, 0.794], ["O", 0.2609, 0.7054, 0.94], ["O", 0.782, 0.1434, 0.6105], ["O", 0.1794, 0.8582, 0.4731], ["Si", 0.6441, 0.122, 0.4879], ["Si", 0.9142, 0.1719, 0.8335], ["Si", 0.97, 0.1673, 0.4686], ["O", 0.4914, 0.9423, 0.8413], ["Si", 0.9977, 0.2886, 0.9049], ["O", 0.2164, 0.4394, 0.5844], ["Si", 0.8846, 0.6379, 0.7327], ["O", 0.8021, 0.9384, 0.6303], ["Si", 0.1635, 0.632, 0.9576], ["Ga", 0.2668, 0.3972, 0.9494], ["O", 0.66, 0.7504, 0.9003], ["Si", 0.5435, 0.4731, 0.8973], ["O", 0.3761, 0.3931, 0.4374], ["Si", 0.3924, 0.9928, 0.8165], ["O", 0.3215, 0.5717, 0.7306], ["O", 0.0601, 0.5654, 0.8715], ["Si", 0.8659, 0.0408, 0.6128], ["O", 0.1591, 0.6591, 0.5207], ["Si", 0.9176, 0.8809, 0.5563], ["Si", 0.0931, 0.7215, 0.5523], ["O", 0.5959, 0.594, 0.6751], ["O", 0.3065, 0.2833, 0.9208], ["O", 0.7879, 0.6218, 0.7033], ["O", 0.6949, 0.1223, 0.7731], ["Si", 0.0937, 0.3894, 0.6022], ["N", 0.6242, 0.1252, 0.4417], ["O", 0.848, 0.5207, 0.872], ["O", 0.1816, 0.4432, 0.5116], ["O", 0.9109, 0.006, 0.5717], ["Ga", 0.5236, 0.0149, 0.6321], ["Si", 0.8439, 0.8011, 0.6326], ["O", 0.259, 0.4963, 0.8615], ["Ga", 0.3248, 0.6687, 0.6945], ["O", 0.6767, 0.0451, 0.9682], ["Si", 0.8644, 0.74, 0.8072], ["Ga", 0.168, 0.281, 0.7277], ["O", 0.3436, 0.3369, 0.8248], ["O", 0.0316, 0.4949, 0.6181], ["O", 0.0081, 0.9915, 0.925]]}, "definitions": "The barrier for holes is the channel's valence edge less the insulator's, and that for electrons is the insulator's conduction edge less the channel's. By our own rule, the glass's valence edge passes over one filled level for every 20 anions, which in oxides usually puts it 0.2 to 0.7 eV under the highest, and with nitrogen can put it further. Its conduction edge passes over up to as many empty levels that are spread over fewer than ten atoms.", "run_times": ["r²SCAN and HSE06 on the channel's crystal in our DFT code (8 atoms): 64 s on 16 vCPUs (AMD EPYC).", "melt, quench and vibrations of the glass with PET-MAD, 6 runs (118 atoms): 3,017 to 3,439 s each on 4 vCPUs (AMD EPYC).", "r²SCAN relaxation of the glass in our DFT code, 6 runs (118 atoms): 112 to 218 s each on 16 vCPUs (AMD EPYC).", "levels of the glass in our DFT code, once with HSE06 and twice with dielectric-dependent PBE0, 6 runs (118 atoms): 243 to 452 s each on 16 vCPUs (AMD EPYC, Intel Xeon).", "melt and quench of the insulator on the channel with PET-MAD, 10 runs (282 atoms): 706 to 1,821 s each on 16 vCPUs (AMD EPYC, Intel Xeon).", "r²SCAN relaxation of the stack in our DFT code, 10 runs (282 atoms): 394 to 677 s each on 16 vCPUs (AMD EPYC, Intel Xeon)."]}